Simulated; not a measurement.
{"material": "Hf₃Si₂ on ZnSe(110)", "family": "semiconductors under one contact", "design": {"semiconductor": "ZnSe", "face": "(110)", "contact": "Hf3Si2"}, "name": "Hf₃Si₂ on ZnSe(110)", "semiconductor": "ZnSe", "semiconductor_face": "(110)", "contact": "Hf3Si2", "contact_structure": "U₃Si₂ type", "contact_space_group": "P4/mbm", "spin": "none, so any magnetic order is left out", "terminating_element": null, "segregated_element": null, "method": "Periodic cells of alternating semiconductor and contact, each with two interfaces and its own orientation of the contact, which takes the strain. The learned potential PET-MAD chose each cell's endings and arrangement. Our DFT code then relaxed all but the semiconductor's middle in r²SCAN (PAW, 480 eV). A barrier joins r²SCAN's Fermi level to the bulk's HSE06 band edges through the electrostatic potential in that middle, with spin–orbit coupling in the valence edge. It and the interface energy are means of the cell's two interfaces. The interface energy is against the bulk semiconductor and the strained contact, whose strain energy is the learned potential's, at the chemical potentials given, which are in the middle of any range that is left free, and against the pure element for any added atoms. That with no reservoir has each cell at the potentials that favour it least, of those that the two crystals allow. A relaxation has settled once its forces are under 0.12 eV/Å and the next step promises under 0.03 eV, or once they are under 0.35 eV/Å and two steps have gained under 0.03 eV.", "check_against_measurements": {"summary": "The calculated electron barriers were compared with 84 published values, for cleanly laid metals and a few silicides on 16 semiconductors, and their difference between two semiconductors under one contact was 0.42 eV off (root mean square), or 0.38 eV without two partly finished cases. Diamond, SiC, GaN and ZnO were then set aside, as their barriers had been 0.6 to 1.2 eV off in separate checks of changing the contact, and on the other eleven it was 0.30 eV off, against 0.58 eV for predicting none, with barriers that were 0.16 eV too low on average, and nearly 0.4 eV on ZnS, ZnTe and CdTe. The difference between two contacts on one III–V crystal was worse than predicting none, and so was that between two nitrides or other such compounds on Si or Ge. On Ge, counting a later comparison, six of the seven contacts that were calculated under 0.35 eV measure 0.49 to 0.60. The ordered alloys, InAs, GaSb, AlSb, AlP, BP, BAs, BeTe, CdSe, the polar faces of CdS, compound contacts on any of these but Si and Ge, hole barriers, interface energies and the effect of changing the face are unchecked.", "properties": {"electron barrier": {"bar": "missed, with an error in a change of 0.42 eV, against a bar of 0.40 and 1.50 for predicting no change, once two partly finished cases are counted", "least_change_taken_as_resolved": "0.45 eV"}}, "failed": {"a barrier's change between two contacts on one III–V crystal": "an error in a change of 0.22 eV, against a bar of 0.40 and 0.17 for predicting no change", "a barrier's change between two nitrides or other such compounds on Si or Ge": "an error in a change of 0.36 eV, against a bar of 0.40 and 0.26 for predicting no change"}}, "notes": ["with one cell, the barrier is that of the arrangement found, and another search could give a different one", "every interface is clean and at 0 K; the search lets the outer 3 to 4 Å of each crystal mix, which for a reactive metal can take up most or all of the contact, as that may be only 11 Å thick", "the search is short and can miss the lowest arrangement, and the barriers have no image lowering or band bending", "the k-mesh is shifted to leave out the zone's centre, so states at a band's very edge aren't sampled; a negative barrier means that the Fermi level lies in the band, and its size is rough", "VASP supplied the band edges' small steps from the k-mesh to the true extrema, and the spin–orbit shift"], "caution": "Some of these results are doubtful; see the notes after them.", "electron_barrier_eV": 0.64, "hole_barrier_eV": 1.65, "hse06_band_gap_eV": 2.29, "interface_energy_J_per_m2": 0.33, "interface_energy_with_no_reservoir_J_per_m2": 1.52, "values_are": "means over the cells", "cells_without_a_result": 0, "barrier_standard_error_eV": 0.36, "barrier_standard_error_is": "from the difference between a cell's two interfaces", "chemical_potentials_against_the_elements_eV": {"Zn": -0.85, "Se": -0.85, "Hf": -0.7, "Si": -1.05}, "cells": [{"contact_face": "(110)", "contact_strains_percent": [-0.9, -5.2], "area_angstrom2": 68.1, "formula": "Hf42Se45Si24Zn38", "electron_barrier_eV": 0.64, "hole_barrier_eV": 1.65, "interface_energy_J_per_m2": 0.33, "rough_electron_barriers_at_the_semiconductors_upper_and_lower_faces_from_the_field_in_its_middle_eV": [0.28, 1.0], "k_mesh": [4, 4, 1], "largest_force_eV_per_angstrom": 0.041, "relaxation_settled": true, "thickest_mixed_layer_angstrom": 0.5, "contact_atoms": 66, "contact_atoms_over_3.6_angstrom_from_the_semiconductors": 48, "structure_from_the_learned_potential": {"lattice_angstrom": [[4.007, 5.667, 0.0], [-8.015, 5.667, 0.0], [5.019, -0.067, 46.169]], "species": ["Si", "Si", "Hf", "Hf", "Hf", "Si", "Si", "Hf", "Si", "Si", "Hf", "Hf", "Hf", "Hf", "Hf", "Zn", "Hf", "Se", "Se", "Se", "Se", "Se", "Se", "Zn", "Zn", "Zn", "Se", "Se", "Se", "Zn", "Se", "Zn", "Zn", "Zn", "Zn", "Zn", "Se", "Se", "Se", "Se", "Se", "Se", "Zn", "Zn", "Zn", "Se", "Se", "Se", "Zn", "Zn", "Zn", "Se", "Se", "Se", "Zn", "Zn", "Zn", "Se", "Se", "Se", "Zn", "Zn", "Zn", "Se", "Se", "Se", "Zn", "Zn", "Zn", "Se", "Se", "Se", "Zn", "Zn", "Zn", "Se", "Se", "Se", "Zn", "Zn", "Zn", "Se", "Se", "Se", "Zn", "Zn", "Zn", "Zn", "Zn", "Zn", "Se", "Se", "Se", "Zn", "Se", "Se", "Se", "Se", "Se", "Hf", "Hf", "Hf", "Hf", "Hf", "Hf", "Hf", "Hf", "Si", "Si", "Hf", "Hf", "Si", "Hf", "Hf", "Si", "Si", "Si", "Si", "Si", "Hf", "Hf", "Hf", "Hf", "Hf", "Hf", "Hf", "Hf", "Si", "Si", "Si", "Si", "Si", "Si", "Hf", "Hf", "Hf", "Hf", "Si", "Si", "Hf", "Hf", "Hf", "Hf", "Hf", "Hf", "Hf", "Hf", "Si", "Si"], "cartesian_positions_angstrom": [[3.35, 5.128, -18.378], [-2.701, 9.379, -18.335], [-1.34, 2.029, -18.298], [-4.063, 4.006, -18.276], [-2.107, 6.798, -18.238], [1.271, 2.291, -18.268], [-4.726, 6.567, -18.267], [0.736, 4.855, -18.203], [0.256, 7.272, -17.146], [-1.59, 4.457, -16.88], [-6.727, 5.827, -16.64], [-4.736, 8.721, -16.637], [-1.67, 8.649, -15.764], [-3.672, 5.859, -15.64], [0.147, 2.808, -15.603], [-2.914, 3.112, -15.431], [-0.067, 5.811, -15.021], [-3.614, 10.038, -14.758], [-5.693, 7.269, -14.531], [2.23, 7.031, -14.161], [-2.065, 6.923, -13.777], [0.083, 4.05, -12.914], [-4.031, 4.305, -12.264], [-2.061, 2.866, -12.19], [-5.961, 8.557, -12.025], [-1.992, 8.63, -11.82], [-4.026, 9.915, -11.81], [-6.047, 7.06, -10.097], [2.051, 7.183, -10.094], [-4.051, 5.578, -10.163], [-2.03, 7.031, -9.991], [-4.034, 11.316, -9.901], [0.057, 5.93, -9.707], [-5.972, 8.441, -8.049], [-2.031, 2.856, -8.013], [-2.003, 8.496, -7.995], [-4.026, 4.269, -8.066], [0.032, 4.219, -8.036], [-4.014, 9.891, -7.948], [-2.004, 7.084, -6.011], [-6.011, 7.084, -6.011], [-2.004, 1.417, -6.011], [-4.007, 5.667, -6.011], [-8.014, 5.667, -6.011], [0.0, 5.667, -6.011], [-4.007, 4.25, -4.007], [-4.007, 9.918, -4.007], [0.0, 4.25, -4.007], [-2.004, 8.501, -4.007], [-6.011, 8.501, -4.007], [-2.004, 2.834, -4.007], [-2.004, 7.084, -2.004], [-6.011, 7.084, -2.004], [-2.004, 1.417, -2.004], [-4.007, 5.667, -2.004], [-8.014, 5.667, -2.004], [0.0, 5.667, -2.004], [-4.007, 4.25, 0.0], [-4.007, 9.918, 0.0], [0.0, 4.25, 0.0], [-2.004, 8.501, 0.0], [-6.011, 8.501, 0.0], [-2.004, 2.834, 0.0], [-2.004, 7.084, 2.004], [-6.011, 7.084, 2.004], [-2.004, 1.417, 2.004], [-4.007, 5.667, 2.004], [-8.014, 5.667, 2.004], [0.0, 5.667, 2.004], [-4.007, 4.25, 4.007], [-4.007, 9.918, 4.007], [0.0, 4.25, 4.007], [-2.004, 8.501, 4.007], [-6.011, 8.501, 4.007], [-2.004, 2.834, 4.007], [-2.004, 7.084, 6.011], [-6.011, 7.084, 6.011], [-2.004, 1.417, 6.011], [-4.007, 5.667, 6.011], [-8.014, 5.667, 6.011], [0.0, 5.667, 6.011], [-3.985, 9.881, 7.988], [-0.01, 4.256, 8.032], [-4.015, 4.225, 8.05], [-6.018, 8.512, 7.969], [-2.008, 2.84, 8.05], [-1.987, 8.419, 8.091], [-7.928, 5.968, 9.577], [-4.022, 6.079, 9.577], [-0.067, 5.963, 9.702], [-6.027, 7.282, 10.011], [-2.013, 7.191, 10.216], [2.03, 7.07, 10.226], [-1.572, 1.395, 12.747], [-3.622, 9.315, 12.872], [-5.566, 6.308, 13.012], [0.576, 4.162, 13.132], [-0.694, 7.21, 14.09], [-2.704, 4.358, 14.107], [-5.609, 8.538, 14.359], [-7.665, 5.742, 14.51], [-0.708, 2.944, 15.183], [1.29, 5.78, 15.194], [-2.63, 8.59, 15.245], [-4.629, 5.707, 15.334], [-1.674, 5.768, 16.156], [-3.693, 2.937, 16.162], [-4.721, 9.994, 16.464], [-6.689, 7.223, 16.473], [-6.325, 4.798, 17.747], [-4.305, 7.625, 17.765], [-1.686, 3.638, 17.808], [-1.052, 1.068, 17.744], [0.939, 3.914, 17.751], [0.322, 6.481, 17.809], [-1.67, 7.89, 17.82], [-3.673, 5.048, 17.838], [-4.69, 10.019, 19.016], [-6.693, 7.186, 19.016], [-3.681, 2.929, 19.56], [-1.676, 5.764, 19.558], [1.329, 5.763, 20.308], [-0.676, 2.926, 20.308], [-2.691, 8.606, 20.311], [-4.697, 5.77, 20.316], [-7.695, 5.768, 21.081], [-5.69, 8.602, 21.075], [-0.68, 7.186, 21.603], [-2.683, 4.35, 21.603], [2.342, 5.041, 22.833], [0.345, 2.217, 22.831], [-3.709, 9.32, 22.834], [-5.709, 6.497, 22.834], [-2.294, 1.949, 22.836], [-0.294, 4.787, 22.838], [-5.078, 3.919, 22.84], [-3.069, 6.748, 22.84], [-0.676, 7.188, 24.066], [-2.684, 4.347, 24.07], [-7.699, 5.763, 24.572], [-5.685, 8.605, 24.604], [-2.68, 8.609, 25.371], [-4.698, 5.768, 25.351], [1.329, 5.767, 25.37], [-0.683, 2.93, 25.351], [-3.692, 2.924, 26.119], [-1.668, 5.773, 26.107], [-4.652, 10.026, 26.664], [-6.721, 7.166, 26.618]]}, "structure_relaxed_in_r2scan": {"lattice_angstrom": [[4.007, 5.667, 0.0], [-8.015, 5.667, 0.0], [5.016, -0.111, 46.158]], "species": ["Si", "Si", "Hf", "Hf", "Hf", "Si", "Si", "Hf", "Si", "Si", "Hf", "Hf", "Hf", "Hf", "Hf", "Zn", "Hf", "Se", "Se", "Se", "Se", "Se", "Se", "Zn", "Zn", "Zn", "Se", "Se", "Se", "Zn", "Se", "Zn", "Zn", "Zn", "Zn", "Zn", "Se", "Se", "Se", "Se", "Se", "Se", "Zn", "Zn", "Zn", "Se", "Se", "Se", "Zn", "Zn", "Zn", "Se", "Se", "Se", "Zn", "Zn", "Zn", "Se", "Se", "Se", "Zn", "Zn", "Zn", "Se", "Se", "Se", "Zn", "Zn", "Zn", "Se", "Se", "Se", "Zn", "Zn", "Zn", "Se", "Se", "Se", "Zn", "Zn", "Zn", "Se", "Se", "Se", "Zn", "Zn", "Zn", "Zn", "Zn", "Zn", "Se", "Se", "Se", "Zn", "Se", "Se", "Se", "Se", "Se", "Hf", "Hf", "Hf", "Hf", "Hf", "Hf", "Hf", "Hf", "Si", "Si", "Hf", "Hf", "Si", "Hf", "Hf", "Si", "Si", "Si", "Si", "Si", "Hf", "Hf", "Hf", "Hf", "Hf", "Hf", "Hf", "Hf", "Si", "Si", "Si", "Si", "Si", "Si", "Hf", "Hf", "Hf", "Hf", "Si", "Si", "Hf", "Hf", "Hf", "Hf", "Hf", "Hf", "Hf", "Hf", "Si", "Si"], "cartesian_positions_angstrom": [[3.36, 5.166, -18.317], [-2.696, 9.411, -18.291], [-1.336, 2.056, -18.241], [-4.072, 4.048, -18.208], [-2.089, 6.84, -18.217], [1.283, 2.327, -18.222], [-4.718, 6.623, -18.215], [0.751, 4.891, -18.172], [0.249, 7.305, -17.108], [-1.578, 4.535, -16.868], [-6.727, 5.866, -16.566], [-4.738, 8.797, -16.562], [-1.65, 8.644, -15.714], [-3.644, 5.917, -15.587], [0.135, 2.864, -15.605], [-2.886, 3.137, -15.435], [0.027, 5.854, -14.972], [-3.563, 10.061, -14.668], [-5.736, 7.362, -14.478], [2.308, 7.127, -14.073], [-2.02, 6.923, -13.718], [0.034, 4.332, -12.362], [-4.061, 4.286, -12.276], [-2.039, 2.929, -12.07], [-6.035, 8.639, -11.842], [-2.005, 8.601, -11.76], [-4.033, 9.889, -11.744], [-6.043, 7.028, -10.031], [1.989, 7.146, -10.06], [-4.028, 5.589, -10.184], [-1.998, 6.983, -9.961], [-4.072, 11.35, -9.877], [0.042, 5.65, -10.145], [-6.014, 8.473, -8.039], [-2.024, 2.856, -8.027], [-1.99, 8.483, -8.017], [-4.027, 4.269, -8.057], [0.015, 4.253, -8.075], [-4.012, 9.881, -7.935], [-2.004, 7.084, -6.011], [-6.011, 7.084, -6.011], [-2.004, 1.417, -6.011], [-4.007, 5.667, -6.011], [-8.014, 5.667, -6.011], [0.0, 5.667, -6.011], [-4.007, 4.25, -4.007], [-4.007, 9.918, -4.007], [0.0, 4.25, -4.007], [-2.004, 8.501, -4.007], [-6.011, 8.501, -4.007], [-2.004, 2.834, -4.007], [-2.004, 7.084, -2.004], [-6.011, 7.084, -2.004], [-2.004, 1.417, -2.004], [-4.007, 5.667, -2.004], [-8.014, 5.667, -2.004], [0.0, 5.667, -2.004], [-4.007, 4.25, 0.0], [-4.007, 9.918, 0.0], [0.0, 4.25, 0.0], [-2.004, 8.501, 0.0], [-6.011, 8.501, 0.0], [-2.004, 2.834, 0.0], [-2.004, 7.084, 2.004], [-6.011, 7.084, 2.004], [-2.004, 1.417, 2.004], [-4.007, 5.667, 2.004], [-8.014, 5.667, 2.004], [0.0, 5.667, 2.004], [-4.007, 4.25, 4.007], [-4.007, 9.918, 4.007], [0.0, 4.25, 4.007], [-2.004, 8.501, 4.007], [-6.011, 8.501, 4.007], [-2.004, 2.834, 4.007], [-2.004, 7.084, 6.011], [-6.011, 7.084, 6.011], [-2.004, 1.417, 6.011], [-4.007, 5.667, 6.011], [-8.014, 5.667, 6.011], [0.0, 5.667, 6.011], [-3.993, 9.883, 7.98], [-0.025, 4.248, 8.009], [-4.024, 4.221, 8.032], [-6.028, 8.518, 7.973], [-2.021, 2.819, 8.081], [-1.997, 8.41, 8.112], [-7.958, 5.974, 9.582], [-4.037, 6.061, 9.596], [-0.06, 5.951, 9.694], [-6.04, 7.276, 9.995], [-2.017, 7.168, 10.21], [2.011, 7.094, 10.222], [-1.679, 1.502, 12.847], [-3.554, 9.288, 12.854], [-5.518, 6.28, 12.97], [0.581, 4.171, 13.043], [-0.698, 7.213, 14.07], [-2.714, 4.359, 14.082], [-5.634, 8.551, 14.301], [-7.665, 5.755, 14.511], [-0.666, 2.994, 15.203], [1.262, 5.734, 15.21], [-2.624, 8.602, 15.246], [-4.646, 5.706, 15.324], [-1.675, 5.764, 16.134], [-3.673, 2.923, 16.14], [-4.722, 9.984, 16.456], [-6.674, 7.227, 16.465], [-6.318, 4.791, 17.735], [-4.298, 7.62, 17.748], [-1.674, 3.635, 17.822], [-1.043, 1.063, 17.708], [0.948, 3.908, 17.759], [0.328, 6.472, 17.82], [-1.657, 7.881, 17.822], [-3.661, 5.037, 17.839], [-4.677, 10.022, 19.018], [-6.69, 7.171, 19.02], [-3.671, 2.922, 19.556], [-1.664, 5.758, 19.558], [1.338, 5.768, 20.324], [-0.673, 2.921, 20.324], [-2.678, 8.598, 20.324], [-4.683, 5.76, 20.331], [-7.69, 5.764, 21.103], [-5.681, 8.597, 21.078], [-0.672, 7.176, 21.618], [-2.673, 4.342, 21.618], [2.345, 5.038, 22.866], [0.35, 2.214, 22.864], [-3.697, 9.314, 22.86], [-5.699, 6.484, 22.86], [-2.283, 1.945, 22.854], [-0.291, 4.781, 22.862], [-5.068, 3.914, 22.859], [-3.063, 6.742, 22.861], [-0.668, 7.186, 24.101], [-2.679, 4.342, 24.105], [-7.69, 5.756, 24.62], [-5.668, 8.596, 24.634], [-2.675, 8.597, 25.403], [-4.681, 5.772, 25.377], [1.329, 5.757, 25.404], [-0.677, 2.933, 25.378], [-3.687, 2.926, 26.163], [-1.658, 5.76, 26.155], [-4.666, 10.009, 26.712], [-6.716, 7.178, 26.65]]}}], "notes_on_the_results": {"notes": ["in cell 1 the two interfaces together are rich in the semiconductor's anions, as the search could choose among a face's endings and add atoms; a real contact with fewer to draw on could have another barrier", "the search could add or remove atoms at the chemical potentials given, as if from a reservoir, and the interface energy includes what that gained; had the two crystals been their only source, with pure elements left over, the same cells would give 1.52 J/m², or less if those elements reacted in turn", "the calculated gap is 0.2 to 0.4 eV narrower than the measured one"]}, "run_times": ["structure search with the learned potential PET-MAD (149 atoms): 505 s on 16 vCPUs (AMD EPYC).", "r²SCAN relaxation in our DFT code (149 atoms): 656 s on 16 vCPUs (AMD EPYC).", "r²SCAN single point in our DFT code (149 atoms): 1,113 s on 60 vCPUs (AMD EPYC)."]}